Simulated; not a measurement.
{"formula": "MgTaCoRu", "space_group": "F-43m", "property": "orbital make-up of the electronic states", "method": {"name": "r²SCAN, with Löwdin's projections of the states", "program": "our DFT code", "known_error": "In our tests on 61 crystals, our DFT code and VASP agreed within 0.05 eV on a centre and 1 point on a share nine times in ten, but another choice of orbitals often changes a share by 10 to 60% of itself, and typically moves a centre by 0.1 eV, or by 0.3 for an early metal's d and 0.7 for a metal's p."}, "notes": ["Our DFT code projects the states on free atoms' orbitals, made orthogonal by Löwdin's method, and our own script averages over energy, so counts and shares are approximate.", "A shell's centre is the mean energy of the middle 80% of its filled states, over all its element's atoms, and its marks are the means around their 10% and 90% points. Its count includes its share of the bonds, so a formally empty shell has one too.", "Energies are from the Fermi level, and states are counted down to −12 eV, or −17 for Ta 5d. A shell may have gaps between its marks, so its centre is a mean and needn't be a level. Weight in a distant band can pull a mark far out, and the centre too.", "Densities of states are of both spins, and are converged to about 5%, except beside narrow peaks and in dips. Those at the Fermi level are averaged over about 0.1 eV, so beside a steep edge they take in its tail.", "The rest of the states lies in shells that aren't named, such as most elements' outer s, or in no orbital, as between the atoms. Most metals' empty p shells aren't projected on, so their neighbours' counts and shares take in part of that weight.", "These states are calculated without spin–orbit coupling, which would split Ta 5d.", "The remaining notes are on the crystal's structure and ground state.", "r²SCAN puts the magnetic metals Cr, Fe and Co too low in energy beside many of their compounds, so one that has been made can seem unstable, most of all where that element is among its competing phases."], "caution": "The crystal's structure or ground state is in some doubt; see the notes after the results.", "values": {"filled_shells": {"Ta 5d": {"electrons_per_atom": 4.0, "centre_eV": -2.82, "lower_mark_eV": -4.6, "upper_mark_eV": -0.9}, "Co 3d": {"electrons_per_atom": 7.9, "centre_eV": -1.86, "lower_mark_eV": -3.4, "upper_mark_eV": -0.8}, "Ru 4d": {"electrons_per_atom": 7.6, "centre_eV": -2.62, "lower_mark_eV": -4.3, "upper_mark_eV": -1.0}}, "states_at_the_fermi_level_per_eV_per_atom": 0.18, "mean_states_per_eV_per_atom_in_ranges_from_the_fermi_level": {"−1.5 to 0 eV": 1.02, "−0.3 to 0 eV": 0.17, "0 to 0.3 eV": 0.26, "0 to 1.5 eV": 0.56}, "shares_at_the_fermi_level_percent": {"Co 3d": 28, "Ta 5d": 25, "Ru 4d": 18, "the rest": 29}, "states_at_the_fermi_level_per_eV_per_atom_of_its_element": {"Ta 5d": 0.18, "Co 3d": 0.2, "Ru 4d": 0.13}}, "structure": {"cell": {"a": 6.118}, "sites": [["Mg", "4a", 0, 0, 0], ["Ta", "4b", 0.5, 0.5, 0.5], ["Co", "4c", 0.25, 0.25, 0.25], ["Ru", "4d", 0.75, 0.75, 0.75]], "relaxed_in": "r²SCAN", "starting_structure": "a calculated one from the Alexandria database"}, "ground_state": {"method": "r²SCAN", "program": "our DFT code", "energy_above_hull_meV_per_atom": 38, "magnetic_order": "antiferromagnetic"}, "notes_on_the_results": {"notes": ["Within 1.5 eV of the Fermi level the density of states, per eV and atom and averaged over about 0.1 eV, is highest (1.97) at the lower end of that range. Within 1.5 eV of the Fermi level it is lowest (0.15) at −0.05 eV.", "The remaining notes are on the crystal's structure and ground state.", "DFT often gives a metal weak moments that the real one lacks, so this one's may not be real."]}, "run_times": {"this_property": ["Our DFT code, r²SCAN single point with density of states (8 atoms, 384 k-points, 2,475-point k-mesh for the density of states, spin-polarised): 74 s on 16 vCPUs (AMD EPYC)."]}}